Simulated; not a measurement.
{"formula": "CaRu3B2", "space_group": "P6/mmm", "property": "magnetic ground state among collinear orders", "method": {"name": "r²SCAN", "program": "dft", "known_error": "On metals with no moment on V to Ni or in an f shell in our tests, it told rightly whether a magnet has a net moment or is an antiferromagnet in 4 of 7, gave moments to 7 of 18 that have no magnetic order, and made weak magnets' moments several times too large. Its competing phases and elements may have used any of our builds. Put on one zero, their energies agreed within 0.13 meV per atom in nine of ten, but about one magnetic run in fifty ended in another state."}, "notes": ["The moments are spins alone, and a site's is that within a sphere whose radius is about 0.4 of its atom's shortest bond."], "caution": "Some of these results are doubtful; see the notes after them.", "values": {"magnetic_order": "ferromagnetic", "kind_of_order_is_decided_in_this_method": false, "net_moment_μB_per_formula_unit": 1.68, "magnetisation_T": 0.25, "site_moments_μB": {"Ru": 0.47}, "spin_polarisation_at_fermi_level_percent": -49, "list_of_orders": [{"order": "spins opposed in 1/3 of the Ru–Ru pairs at 2.79 Å, none at 2.93 Å and 2/3 at 4.83 Å (0.3 μB on Ru)", "energy_meV_per_magnetic_atom": -0.5}, {"order": "parallel spins", "energy_meV_per_magnetic_atom": 0}, {"order": "spins opposed in 2/3 of the Ru–Ru pairs at 2.79 Å, none at 2.93 Å and 1/3 at 4.83 Å (0.3 μB on Ru)", "energy_meV_per_magnetic_atom": 1.2}, {"order": "spins opposed in 2/3 of the Ru–Ru pairs at 2.79 Å, none at 2.93 Å and 2/3 at 4.83 Å (0.3 μB on Ru)", "energy_meV_per_magnetic_atom": 2.6}]}, "structure": {"cell": {"a": 5.583, "c": 2.929}, "sites": [["Ca", "1a", 0, 0, 0], ["Ru", "3g", 0.5, 0, 0.5], ["B", "2c", "1/3", "2/3", 0]], "relaxed_in": "r²SCAN", "starting_structure": "a calculated one, made by putting other elements into a structure from the Materials Project or the Crystallography Open Database and relaxing it with the learned potential PET-OMat"}, "ground_state": {"method": "r²SCAN", "program": "dft", "energy_above_hull_meV_per_atom": 59}, "notes_on_the_results": {"notes": ["By their coarse meshes of k-points, the list's energies can be several meV off.", "The polarisation is averaged over about 0.1 eV, and is negative since it favours the minority spin.", "The magnetic order is undecided, since the lowest states are too close to rank with confidence. One of them has opposed spins and no net moment, and the values are for another. DFT often gives a metal weak moments that the real one lacks, so this one's may not be real.", "No state is clearly lower than this one, of those found from nine collinear starts. The list's distances and energies, per Ru, are from rougher runs with fewer k-points, on the structure relaxed from parallel spins. With the two compared states relaxed and with the full k-points, the best other state lies 0.1 meV per Ru lower. That is so slight that parallel spins are shown by convention. The list leaves out further states, from +7.4 up.", "The ground state leaves out spin–orbit coupling, which is strong on Ru, and can change or remove the moments, and with them the order and any gap."]}}